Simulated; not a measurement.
{"formula": "MgZn7O8", "space_group": "Cm", "property": "point defect", "of": {"defect": "Al on Mg's site"}, "method": {"name": "r²SCAN supercell at one k-point, searched from several starting structures in PBEsol, corrected for its size, and set against HSE06's band edges", "program": "VASP 6.6.1, with our DFT code for the band edges and the permittivity, and pydefect 0.10.1 for the correction", "known_error": "Twenty donors' levels were 0.15 eV from measured ones on average, but the seven deeper than 0.1 eV were 0.4 off and the worst 1.4; formation energies were 0.5 eV off for Schottky and Frenkel pairs, nearly all in halides, and a like calculation of neutral oxygen vacancies was 0.8 eV off."}, "notes": ["Charges from +1 to −1 were calculated, in a supercell of 64 atoms whose images lie 10.0 Å apart. There, at one mean-value k-point, away from Γ, VASP relaxed eight defect structures with PBEsol, and then, with r²SCAN, the best at each charge that the defect held. A relaxation stops, often at its first step in the second functional, once it is predicted to gain under 4 meV more in the first or 8 meV in the second, and that gain is counted. One that runs out of steps may have up to 50 meV left. The size correction (after Kumagai and Oba) uses a static permittivity of 8.2 to 9.1 by axis.", "A DX centre isn't ruled out, since the search has missed that deep state of charge −1 in other such donors. Only the nearest neighbours are listed, so longer bonds may be left out. HSE06 often makes so wide a gap too narrow, by a few tenths of an eV or, in the widest, by over 2 eV, so levels may lie further from one edge or both than is given, and one just inside the true gap may be missed. The edges' error also passes into the formation energies of charged states, and of those with a shallow or localised carrier.", "The remaining notes are on the crystal's structure and ground state.", "The gap of an oxide of Zn, Cd, In or tetravalent Sn in r²SCAN is often half the real one."], "structure": {"cell": {"a": 10.398, "b": 6.478, "c": 7.649, "beta": 132.82}, "sites": [["Mg", "2a", 0, 0, 0], ["Zn", "2a", 0.0854, 0, 0.6678], ["Zn", "2a", 0.5023, 0, 0.0019], ["Zn", "2a", 0.5832, 0, 0.6656], ["Zn", "4b", 0.2499, 0.2514, 0.4994], ["Zn", "4b", 0.3349, 0.2482, 0.167], ["O", "2a", 0.1894, 0, 0.9999], ["O", "2a", 0.2754, 0, 0.6672], ["O", "2a", 0.6926, 0, 0.0006], ["O", "2a", 0.775, 0, 0.6682], ["O", "4b", 0.0245, 0.2493, 0.166], ["O", "4b", 0.441, 0.2505, 0.5001]], "relaxed_in": "r²SCAN", "starting_structure": "an ordered model of a disordered alloy, made by putting other elements into a structure from the Materials Project or the Crystallography Open Database and relaxing it with the learned potential PET-OMat"}, "values": {"host_band_gap_eV": 2.82, "stable_charges": [1, 0], "transition_levels": [{"charges": "+1/0", "above_valence_band_eV": 2.77, "below_conduction_band_eV": 0.04, "kind": "shallow donor"}], "formation_energy_with_fermi_level_at_valence_band_top_eV": {"+1": -2.52, "0": 0.25}, "formation_energy_with_fermi_level_in_mid_gap_eV": -1.11, "growth_for_these_energies": {"favours_the_defect": "most", "chemical_potentials_from_elements_at_0_K_eV": {"Al": -3.59, "Mg": -2.67}, "in_equilibrium_with": ["the phases into which the crystal would decompose, in its place", "elemental Zn", "solid ZnO from the Materials Project", "solid ZnAl₂O₄ from the Materials Project"]}}, "ground_state": {"method": "r²SCAN", "program": "our DFT code", "energy_above_hull_meV_per_atom": 12, "magnetic_order": "none"}, "notes_on_the_results": {"notes": ["Aligned by the mean electrostatic potential, HSE06's valence-band top lies 0.92 eV below r²SCAN's, and its conduction-band bottom 0.36 eV above r²SCAN's, whose gap is 1.54 eV with the supercell's settings. Unless it is said below, a deep level stays put while those edges move, so its depth changes by that edge's shift.", "The level (+1/0) is shallow: no deeper state of its electron was found by a search that began in PBEsol, and a hydrogen-like model with a calculated band mass of 0.23 free-electron masses binds it by roughly 0.044 eV.", "At a charge of +1, it has 4 O at 1.79 Å, where Mg had 4 O at 1.96 Å.", "These energies put the crystal 12 meV per atom above its competing phases of other formulas, which is within the functional's error, so it is taken as level with them, which narrows the chemical potentials' range or fixes them.", "O₂ is taken as no richer than at 1000 K and 1 bar, and all else is at 0 K. With the Fermi level less than 2.52 eV above the valence-band top its energy is below zero, so it would form until it had pushed the Fermi level back."]}, "run_times": {"this_property": ["Our DFT code, r²SCAN single point (16 atoms, 45 k-points): 9 s on 4 vCPUs (AMD EPYC 9R45).", "Our DFT code, HSE06 single point (16 atoms, 45 k-points): 49 s on 16 vCPUs (Intel Xeon 6975P-C).", "Our DFT code, r²SCAN single point with band energies (16 atoms, 100 k-points, bands at 4 k-points): 26 s on 4 vCPUs (Intel Xeon 6975P-C).", "Our DFT code, r²SCAN DFPT Γ-point phonons, permittivity and Born charges with their ground state (16 atoms, 96 k-points, 336-point k-mesh for the density and further k-points of its own for the field's response): 19 min on 4 vCPUs (Intel Xeon Platinum 8488C).", "pydefect, finite-size charge corrections, 7 runs: 2 to 3 s each on 4 vCPUs, summing to 16 s.", "Its runs, timed or not, include those on the perfect crystal, and any on an element, but not those behind its hull of competing phases."]}}